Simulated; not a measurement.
{"material": "amorphous SiO₂/largely crystalline HfO₂ with an oxide layer of 75% V and 25% Ti", "family": "dipole layers between amorphous silica and largely crystalline hafnia", "design": {"dopant": "V", "codopant": "Ti", "share": 25}, "added_cations_1e14_per_cm2": {"Ti": 1.81, "V": 5.44}, "method": "Learned potentials made this structure. NEP89 quenched the two films, and PET-MAD relaxed them, and then, with every mass set to 25 u, melted the middle of the stack at 5000 K, held it at 3200 K for 4.5 ps, cooled it to 1400 K in 9 ps and then to 100 K, and relaxed it. r²SCAN at 500 eV (PAW, Γ point, dipole correction) then relaxed it for up to 12 steps, towards 0.12 eV/Å. Atoms tagged 0 stayed where the potentials put them, and those tagged 2 moved as one body. The undoped stacks' and crystalline oxides' values were calculated beforehand in the DFT code, with the same PAW files. A threshold shift is the vacuum step of a blank, which is the same stack with a layer of HfO₂, less this stack's.", "check_against_measurements": "This method missed its check: for six elements, differences between mean shifts were 0.32 V off, where 0.25 was allowed and predicting no change gives 0.44. That supports a large change's direction, and not its size. The other quantities are unchecked. Measured with Ti alone, in other stacks: about +0.25 V for 1 nm of its oxide (Maeng et al., Applied Physics Letters 96, 082905, 2010). No measured shift was compared for V.", "limits": "There is no silicon channel, gate metal or fixed charge, and the layer was put at the interface by hand. The potentials have no explicit long-range electrostatics. PET-MAD's energies favour large dipoles more than r²SCAN's do, so it probably exaggerates differences between layers. The slab's free faces can set its gap. The melt's height is fixed by an assumed volume for each oxide, which the added thickness mostly repeats.", "note": "This is one small glass. Its step scatters from glass to glass by 0.6 to 1.2 V, depending on the layer, so only the mean of many is a prediction. A state's shares are as the DFT code divides it among the atoms, and another division would give other shares.", "zero_of_the_shifts": "The blank only adds HfO₂ to HfO₂, which should shift nothing, yet its vacuum step lies 0.26 ± 0.05 V from that of the stack with no layer, for an unknown cause. So the zero of these shifts is unsure by about that much, and those from the blank were mostly more negative than the measured ones. This layer's mean shift is negative from the blank and positive from the stack with no layer, so the calculation doesn't show which way it moves a threshold.", "threshold_shift_of_all_cells_V": {"mean": -0.222, "standard_error": 0.061, "cells": 125, "mean_from_the_stack_with_no_layer": 0.061}, "r2SCAN": {"vacuum_step_hafnia_less_silica_eV": -0.816, "slab_gap_eV": 1.985, "highest_filled_state_shares": {"Si": 0.0, "O": 0.95, "Hf": 0.04, "V": 0.0, "Ti": 0.0}, "lowest_empty_state_shares": {"Si": 0.01, "O": 0.25, "Hf": 0.01, "V": 0.73, "Ti": 0.0}, "threshold_shift_V": -1.017, "largest_force_left_eV_per_angstrom": 0.085, "dopants": {"Ti": {"effective_coordination_number": 4.54, "oxygen_bond_angstrom": 1.902, "share_of_its_oxygens_on_Si": 0.0, "share_of_its_oxygens_on_Hf": 0.8}, "V": {"effective_coordination_number": 3.84, "oxygen_bond_angstrom": 1.712, "share_of_its_oxygens_on_Si": 0.35, "share_of_its_oxygens_on_Hf": 0.48}}, "Si_O_Si_bridges": 44, "oxygens_on_one_Si": 8, "O_O_bonds": 0}, "structure_from_the_learned_potentials": {"cell_angstrom": [10.5, 10.5, 30.0], "elements": "Si O O O O Si O Si O O O O O O O O Si O O O O Si Si O Si Si Si Si O O O O O O O O O Si O O O Si Si O O O Si O Si Si Si Si O O Si O O O O O O O Si Si O O Si Si O Si O O Hf O O O Hf O O Hf O Hf Hf Hf O O O Hf Hf Hf O O O O O O O O O O O Hf O Hf Hf O O O Hf Hf O Hf O Hf O O O O O Hf Hf O O O O O Hf O O O O Hf Hf O Hf O O O O O O O Hf Hf O V O O O O V V V O V Ti O O O V O O O Ti O O O O O O O", "tags": "111110011001101000000000011101110111111111001001100110110110101100000001212111111121211212121212122122221121111111212222212221112212211122221222111111111111111111111111111", "positions_angstrom": [[2.48, 9.5, 10.95], [4.133, 3.238, 18.455], [7.284, 10.374, 12.376], [2.297, 7.869, 11.004], [3.88, 10.197, 10.441], [8.188, 0.898, 6.875], [1.486, 5.811, 5.226], [3.374, 9.775, 13.719], [9.312, 4.711, 13.475], [5.612, 6.841, 7.223], [10.018, 4.666, 8.486], [9.803, 3.792, 11.028], [5.863, 4.692, 16.915], [2.063, 1.444, 7.846], [8.732, 9.129, 10.426], [3.98, 1.221, 5.898], [5.26, 0.381, 6.468], [0.76, 6.857, 7.542], [5.217, 0.581, 8.069], [10.128, 4.132, 5.979], [8.543, 2.496, 7.202], [6.962, 6.324, 8.021], [1.515, 7.2, 6.135], [6.756, 0.891, 6.063], [4.861, 9.972, 9.177], [1.791, 6.328, 11.195], [10.096, 2.229, 10.886], [7.422, 0.799, 13.707], [9.312, 0.175, 5.901], [5.496, 4.644, 11.549], [6.005, 7.158, 11.55], [2.872, 5.415, 12.001], [3.102, 7.544, 6.349], [2.351, 9.95, 12.489], [4.739, 8.978, 13.322], [3.772, 0.775, 14.16], [6.266, 9.468, 9.776], [10.33, 0.954, 13.366], [1.372, 10.217, 10.034], [0.194, 1.905, 9.415], [6.47, 5.592, 9.368], [4.62, 2.137, 14.161], [1.259, 4.335, 5.94], [4.125, 8.691, 8.484], [1.698, 5.669, 9.737], [7.865, 5.227, 7.156], [2.407, 1.551, 6.216], [9.902, 10.042, 12.634], [9.532, 5.109, 11.918], [0.943, 5.465, 8.363], [9.067, 4.085, 7.234], [7.719, 9.158, 9.158], [6.18, 1.807, 13.85], [0.387, 9.993, 7.765], [8.686, 10.263, 11.561], [8.841, 1.623, 13.714], [1.448, 0.438, 5.52], [8.801, 1.258, 10.914], [4.04, 3.32, 13.213], [7.754, 7.709, 8.454], [0.514, 1.856, 12.19], [8.077, 10.421, 8.22], [6.558, 5.734, 10.967], [4.256, 4.813, 12.606], [0.643, 8.482, 5.583], [5.111, 9.277, 6.144], [0.287, 9.986, 6.142], [4.492, 8.036, 7.027], [2.027, 2.975, 5.482], [0.948, 0.635, 8.766], [1.867, 4.512, 7.443], [10.445, 5.759, 18.606], [8.484, 9.688, 23.235], [2.085, 4.459, 19.506], [4.603, 9.681, 24.722], [3.345, 2.678, 21.063], [10.034, 0.991, 20.636], [2.599, 9.604, 17.325], [7.572, 10.187, 14.88], [2.164, 6.457, 19.087], [0.855, 6.338, 20.916], [4.769, 8.036, 20.66], [0.649, 0.927, 24.332], [2.215, 9.756, 19.485], [7.368, 0.939, 22.952], [4.184, 5.772, 18.675], [0.286, 6.157, 11.826], [5.9, 0.934, 24.346], [5.732, 6.625, 17.735], [3.241, 6.172, 23.241], [3.493, 8.124, 19.187], [1.794, 9.674, 24.76], [3.538, 6.29, 21.087], [4.603, 6.176, 24.723], [6.074, 5.468, 20.445], [1.795, 6.172, 24.76], [0.684, 3.472, 15.202], [7.048, 6.188, 24.774], [1.798, 2.673, 24.759], [8.549, 0.929, 19.207], [4.653, 4.432, 22.758], [0.651, 7.925, 24.337], [4.649, 0.929, 22.76], [0.65, 4.424, 24.336], [2.071, 2.447, 19.015], [3.497, 0.894, 19.213], [4.606, 2.684, 24.715], [6.544, 2.125, 17.531], [8.534, 2.492, 17.846], [10.236, 8.046, 20.666], [6.232, 7.885, 19.247], [4.816, 1.188, 20.693], [6.948, 7.47, 14.108], [10.338, 4.673, 20.438], [9.896, 0.939, 22.748], [0.112, 2.827, 17.704], [9.9, 7.933, 22.753], [4.653, 7.924, 22.763], [9.853, 9.688, 24.706], [5.9, 4.434, 24.348], [8.486, 6.188, 23.241], [8.67, 5.782, 21.085], [7.371, 7.936, 22.955], [7.049, 2.685, 24.768], [7.046, 9.685, 24.765], [8.718, 9.646, 21.123], [4.308, 4.472, 20.354], [3.508, 9.674, 21.161], [2.122, 0.924, 22.944], [9.854, 6.182, 24.714], [0.582, 2.737, 20.514], [8.484, 2.688, 23.237], [3.239, 9.675, 23.243], [0.894, 0.759, 19.053], [7.552, 9.524, 19.448], [2.178, 6.925, 17.001], [9.898, 4.436, 22.752], [2.126, 7.923, 22.951], [7.371, 4.441, 22.957], [2.122, 4.424, 22.946], [5.914, 2.906, 20.536], [9.856, 2.684, 24.708], [5.902, 7.932, 24.35], [3.239, 2.676, 23.238], [2.2, 1.864, 16.826], [5.247, 3.172, 17.15], [4.743, 7.833, 16.513], [8.107, 5.665, 11.41], [5.949, 10.007, 20.55], [8.941, 8.077, 19.093], [0.71, 2.003, 16.196], [8.561, 9.933, 16.292], [5.623, 7.446, 13.255], [0.696, 0.866, 14.716], [9.702, 4.465, 15.16], [7.401, 4.237, 20.667], [7.358, 9.783, 17.438], [0.752, 9.767, 21.011], [9.527, 8.571, 16.393], [3.03, 8.276, 16.447], [0.994, 8.163, 19.067], [4.752, 5.94, 13.693], [2.661, 8.796, 14.795], [9.402, 6.907, 17.582], [8.547, 3.606, 16.026], [7.743, 6.456, 17.387], [10.004, 5.904, 15.894], [9.431, 0.926, 16.593], [4.494, 2.706, 15.671], [8.612, 2.775, 21.229], [8.398, 4.03, 19.107]]}, "structure_after_r2SCAN": {"cell_angstrom": [10.5, 10.5, 30.0], "elements": "Si O O O O Si O Si O O O O O O O O Si O O O O Si Si O Si Si Si Si O O O O O O O O O Si O O O Si Si O O O Si O Si Si Si Si O O Si O O O O O O O Si Si O O Si Si O Si O O Hf O O O Hf O O Hf O Hf Hf Hf O O O Hf Hf Hf O O O O O O O O O O O Hf O Hf Hf O O O Hf Hf O Hf O Hf O O O O O Hf Hf O O O O O Hf O O O O Hf Hf O Hf O O O O O O O Hf Hf O V O O O O V V V O V Ti O O O V O O O Ti O O O O O O O", "tags": "111110011001101000000000011101110111111111001001100110110110101100000001212111111121211212121212122122221121111111212222212221112212211122221222111111111111111111111111111", "positions_angstrom": [[2.484, 9.543, 10.98], [3.836, 3.548, 18.617], [7.228, 10.498, 12.463], [2.293, 7.916, 10.996], [3.884, 10.216, 10.442], [8.188, 0.898, 6.875], [1.486, 5.811, 5.226], [3.342, 9.943, 13.788], [9.316, 4.88, 13.56], [5.612, 6.841, 7.223], [10.018, 4.666, 8.486], [9.768, 3.851, 11.082], [5.427, 5.032, 16.982], [2.063, 1.444, 7.846], [8.681, 9.201, 10.504], [3.98, 1.221, 5.898], [5.26, 0.381, 6.468], [0.76, 6.857, 7.542], [5.217, 0.581, 8.069], [10.128, 4.132, 5.979], [8.543, 2.496, 7.202], [6.962, 6.324, 8.021], [1.515, 7.2, 6.135], [6.756, 0.891, 6.063], [4.861, 9.972, 9.177], [1.798, 6.378, 11.19], [10.078, 2.284, 10.908], [7.332, 0.97, 13.772], [9.312, 0.175, 5.901], [5.532, 4.757, 11.644], [6.021, 7.276, 11.562], [2.909, 5.517, 11.998], [3.102, 7.544, 6.349], [2.337, 9.98, 12.523], [4.714, 9.148, 13.4], [3.676, 0.986, 14.118], [6.262, 9.466, 9.771], [10.222, 1.136, 13.456], [1.378, 10.24, 10.043], [0.196, 1.91, 9.447], [6.49, 5.639, 9.406], [4.555, 2.315, 14.281], [1.259, 4.335, 5.94], [4.125, 8.691, 8.484], [1.691, 5.693, 9.738], [7.865, 5.227, 7.156], [2.407, 1.551, 6.216], [9.818, 10.19, 12.76], [9.531, 5.183, 11.977], [0.943, 5.465, 8.363], [9.067, 4.085, 7.234], [7.726, 9.164, 9.182], [6.097, 1.984, 13.904], [0.387, 9.993, 7.765], [8.628, 10.353, 11.64], [8.732, 1.812, 13.738], [1.448, 0.438, 5.52], [8.771, 1.321, 10.938], [4.021, 3.561, 13.395], [7.754, 7.709, 8.454], [0.467, 1.937, 12.241], [8.077, 10.421, 8.22], [6.575, 5.837, 11.008], [4.282, 4.985, 12.679], [0.643, 8.482, 5.583], [5.111, 9.277, 6.144], [0.287, 9.986, 6.142], [4.492, 8.036, 7.027], [2.027, 2.975, 5.482], [0.948, 0.635, 8.766], [1.867, 4.512, 7.443], [10.202, 6.102, 18.827], [8.232, 10.051, 23.514], [1.779, 4.804, 19.786], [4.351, 10.044, 25.0], [3.07, 3.06, 21.317], [9.762, 1.329, 20.899], [2.438, 9.912, 17.582], [7.445, 10.445, 15.031], [1.816, 6.799, 19.214], [0.59, 6.722, 21.148], [4.461, 8.492, 20.957], [0.397, 1.289, 24.61], [1.93, 10.11, 19.716], [7.117, 1.302, 23.23], [3.746, 6.09, 18.858], [0.304, 6.202, 11.835], [5.649, 1.297, 24.624], [5.519, 6.778, 18.182], [2.989, 6.535, 23.519], [3.135, 8.426, 19.554], [1.542, 10.037, 25.038], [3.484, 6.604, 21.392], [4.351, 6.538, 25.001], [5.892, 5.529, 19.962], [1.544, 6.534, 25.038], [0.574, 3.813, 15.435], [6.797, 6.55, 25.052], [1.546, 3.035, 25.037], [8.331, 1.262, 19.419], [4.401, 4.794, 23.036], [0.4, 8.287, 24.615], [4.398, 1.292, 23.038], [0.398, 4.787, 24.614], [1.768, 2.792, 19.227], [3.19, 1.256, 19.472], [4.354, 3.046, 24.993], [6.379, 2.649, 17.83], [8.391, 2.792, 18.037], [9.964, 8.419, 20.904], [5.948, 8.204, 19.612], [4.507, 1.554, 20.972], [6.961, 7.686, 14.119], [10.11, 5.01, 20.729], [9.644, 1.301, 23.027], [-0.024, 3.144, 17.886], [9.649, 8.296, 23.031], [4.402, 8.286, 23.042], [9.602, 10.05, 24.985], [5.648, 4.797, 24.626], [8.235, 6.55, 23.519], [8.336, 6.053, 21.322], [7.12, 8.298, 23.234], [6.797, 3.048, 25.046], [6.794, 10.048, 25.043], [8.432, 10.0, 21.37], [4.016, 4.819, 20.531], [3.23, 10.102, 21.434], [1.871, 1.287, 23.222], [9.603, 6.545, 24.992], [0.306, 3.071, 20.765], [8.233, 3.051, 23.515], [2.987, 10.038, 23.521], [0.602, 1.104, 19.301], [7.277, 9.864, 19.679], [1.904, 7.306, 17.173], [9.646, 4.799, 23.03], [1.875, 8.285, 23.229], [7.119, 4.804, 23.235], [1.871, 4.786, 23.224], [5.641, 3.232, 20.884], [9.605, 3.047, 24.987], [5.65, 8.294, 24.628], [2.987, 3.038, 23.516], [2.003, 2.083, 16.997], [4.975, 3.48, 17.319], [4.538, 8.095, 16.972], [8.124, 5.773, 11.449], [5.672, 10.413, 20.748], [8.637, 8.392, 19.344], [0.539, 2.292, 16.351], [8.345, 10.249, 16.509], [5.643, 7.651, 13.258], [0.534, 1.181, 14.845], [9.571, 4.764, 15.304], [7.2, 4.492, 20.82], [7.124, 10.176, 17.651], [0.49, 10.112, 21.27], [9.279, 8.874, 16.642], [2.894, 8.599, 16.689], [0.662, 8.546, 19.258], [4.761, 6.17, 13.708], [2.673, 9.105, 14.992], [9.145, 7.22, 17.804], [8.442, 3.851, 16.153], [7.51, 6.691, 17.646], [9.755, 6.21, 16.066], [9.269, 1.221, 16.784], [4.431, 2.746, 15.84], [8.33, 3.07, 21.488], [8.364, 4.272, 19.372]]}, "run_times": ["melt and quench of 2 cells with the learned potential PET-MAD, 64 runs (171 atoms): 2,806 to 5,474 s each on 4 vCPUs (AMD EPYC, Intel Xeon).", "r²SCAN relaxation, 127 runs (171 atoms): 115 to 875 s each on 16 vCPUs (AMD EPYC, Intel Xeon).", "HSE06 single point, 4 runs (171 atoms): 516 to 1,240 s each on 16 vCPUs (AMD EPYC, Intel Xeon)."]}